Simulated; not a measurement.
{"formula": "Cr4As3", "space_group": "Cm", "property": "relaxed structure and formation energy", "method": {"name": "r²SCAN", "program": "dft", "known_error": "On magnetic metals in our tests, it missed measured formation enthalpies by 0.08 eV per atom and volumes by 2% on average. Its competing phases and elements may have used any of our builds. Put on one zero, their energies agreed within 0.13 meV per atom in nine of ten, but about one magnetic run in fifty ended in another state."}, "notes": ["The hull is built from a list of measured and predicted phases of these elements, in the same method. Most of those were relaxed by a learned potential and then loosely by DFT, which in a few left the potential's cell as it was.", "In our tests the cohesive energies of 22 transition metals missed by 0.4 eV per atom on average, and a compound carries its elements' errors in proportion.", "The states at the Fermi level are averaged over about 0.1 eV.", "A label such as Cr1 counts that element's sites, in the structure's order.", "r²SCAN puts the magnetic metals Cr, Fe and Co too low in energy beside many of their compounds, so one that has been made can seem unstable, most of all where that element is among its competing phases. In our tests, the formation energies of CoSb, Co₂P, Zr₂Co, HfCo₂, FeGe, FeSi and Cr₃Si lay about 0.1 to 0.2 eV per atom above measured ones, but those of Pt's alloys with Cr or Fe (CrPt₃, FePt, FePt₃ and Fe₃Pt) lay about as far below.", "r²SCAN can give a metal moments that are too large, or that the real one lacks, and can choose the wrong order.", "r²SCAN's large moments on Cr made several metals' volumes over 5% too large in our tests."], "caution": "Some of these results are doubtful; see the notes after them.", "values": {"formation_energy_eV_per_atom": -0.307, "energy_above_hull_meV_per_atom": 40, "cohesive_energy_eV_per_atom": 3.53, "band_gap_eV": 0.0, "states_at_fermi_level_per_eV_per_atom": 0.36, "unenhanced_sommerfeld_coefficient_mJ_per_K2_per_mol_of_atoms": 0.86, "density_g_per_cm3": 6.31, "volume_Å3_per_atom": 16.26, "magnetic_order": "antiferromagnetic", "kind_of_order_is_decided_in_this_method": true, "net_moment_μB_per_formula_unit": 0.0, "dimensions_of_bonding": 3, "is_polar": true, "nearest_neighbours_Å": {"Cr–As": 2.53}, "neighbours": {"Cr1": "4 As at 2.54 to 2.59 Å and 8 Cr at 2.75 to 2.87 Å", "Cr2, Cr3 and Cr8": "6 As at 2.54 to 2.64 Å and 2 Cr at 2.73 to 3.06 Å [CrAs₆ octahedron, angles 84 to 97°]", "Cr4": "5 As (1 at 2.59, 2 at 2.63 and 2 at 2.66 Å) and 6 Cr at 2.80 to 3.11 Å", "Cr5 and Cr6": "5 As at 2.53 to 2.63 Å and 5 Cr at 2.73 to 3.09 Å", "Cr7": "5 As (3 at 2.58 and 2 at 2.61 Å) and 6 Cr (2 at 2.87, 2 at 3.02 and 2 at 3.11 Å)", "As1": "7 Cr at 2.54 to 2.58 Å", "As2 and As5": "8 Cr at 2.58 to 2.66 Å", "As3 and As4": "6 Cr at 2.53 to 2.61 Å", "As6": "7 Cr (3 at 2.55, 1 at 2.57 and 3 at 2.63 Å)"}, "lowest_mixture_of_other_formulas": [{"formula": "CrAs", "space_group": "P6_3/mmc", "share_of_atoms": 0.857, "formation_energy_eV_per_atom": -0.404, "structure_is_from": "the Materials Project"}, {"formula": "Cr", "share_of_atoms": 0.143}], "energy_above_that_mixture_meV_per_atom": 40}, "measured": ["Measured at an unlisted temperature: a = 13.168 Å, b = 3.542 Å, c = 9.302 Å and β = 102.19° (Monatshefte für Chemie 101, 1696, 1970; COD 1539634). The relaxed volume is 7.4% larger. In the measured cell, the relaxed fractional coordinates put every atom within 0.15 Å of its measured place.", "Measured: volume 15.15 Å³/atom (diffraction)."], "structure": {"cell": {"a": 13.219, "b": 3.666, "c": 9.671, "beta": 103.64}, "sites": [["Cr", "2a", 0, 0, 0], ["Cr", "2a", 0.0008, 0, 0.5097], ["Cr", "2a", 0.223, 0, 0.654], ["Cr", "2a", 0.3509, 0, 0.0442], ["Cr", "2a", 0.4364, 0, 0.7728], ["Cr", "2a", 0.5667, 0, 0.214], ["Cr", "2a", 0.6565, 0, 0.9545], ["Cr", "2a", 0.7757, 0, 0.3352], ["As", "2a", 0.0716, 0, 0.7779], ["As", "2a", 0.1889, 0, 0.1516], ["As", "2a", 0.3605, 0, 0.5064], ["As", "2a", 0.6364, 0, 0.4847], ["As", "2a", 0.8137, 0, 0.8389], ["As", "2a", 0.936, 0, 0.2311]], "relaxed_in": "r²SCAN", "before_relaxation": {"source": "a measured one from the Crystallography Open Database", "space_group": "Cm", "cell": {"a": 13.168, "b": 3.542, "c": 9.302, "beta": 102.19}, "sites": [["Cr", "2a", 0, 0, 0], ["Cr", "2a", 0.0045, 0, 0.4995], ["Cr", "2a", 0.2185, 0, 0.6595], ["Cr", "2a", 0.3425, 0, 0.0555], ["Cr", "2a", 0.435, 0, 0.7855], ["Cr", "2a", 0.5675, 0, 0.217], ["Cr", "2a", 0.6485, 0, 0.9475], ["Cr", "2a", 0.7785, 0, 0.3265], ["As", "2a", 0.0675, 0, 0.775], ["As", "2a", 0.182, 0, 0.1525], ["As", "2a", 0.3595, 0, 0.5135], ["As", "2a", 0.637, 0, 0.4815], ["As", "2a", 0.8145, 0, 0.8525], ["As", "2a", 0.9385, 0, 0.237]]}}, "notes_on_the_results": {"notes": ["DFT reaches this structure both by itself and after a learned potential has taken the relaxation's first steps. No distortion of lower symmetry was looked for, except any that an order of spins or orbitals brings, so the crystal may be unstable against one.", "Its volume ends 7% larger than in the measured structure from which it began, which is beyond the usual error.", "Through its 4 to 6 As, each Cr shares faces with 0 to 2 Cr, edges with 6 to 11 Cr, and corners with 10 to 15 Cr (Cr–As–Cr 119 to 163°).", "The formation energy is relative to antiferromagnetic bcc Cr and black As (not its usual form).", "An estimate puts this formula's other structure higher. It rests on a stored DFT result in the DFT code's r²SCAN.", "Against the structure on which the magnetic orders were first compared, the lowest one's relaxation strains the crystal by up to 3.5% and shifts atoms by up to 0.11 Å."]}, "run_times": {"relaxation_and_ground_state": ["r²SCAN single point (14 atoms, 60 k-points, spin-polarised): 2.4 min on 4 vCPUs (AMD EPYC).", "r²SCAN single point (14 atoms, 60 k-points, spin-polarised): 2.4 min on 16 vCPUs (AMD EPYC).", "r²SCAN relaxation, 12 runs (spin-polarised): from 30 s (14 atoms, 180 k-points, 4 steps) to 3.0 min (14 atoms, 180 k-points, 8 steps) on 16 vCPUs, summing to 18 min.", "r²SCAN single point, 73 runs (spin-polarised): from 12 s (14 atoms, 225 k-points, light settings) to 96 s (28 atoms, 120 k-points, light settings) on 16 vCPUs, summing to 35 min.", "r²SCAN single point with band energies (28 atoms, 216 k-points, bands at 169 k-points, spin-polarised): 5.1 min on 16 vCPUs (AMD EPYC).", "Together these used 16 vCPU-hours."]}}